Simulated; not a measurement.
{"formula": "K3LaO3", "space_group": "Imma", "property": "refractive index and optical absorption", "method": {"name": "r²SCAN by independent particles, moved to HSE06's gap, without excitons, local fields, phonons or spin–orbit coupling", "program": "dft", "known_error": "In our tests on 54 crystals with direct gaps over 1.2 eV, it missed the refractive index measured below the gap by 3% on average, while Abbe numbers were about a quarter too high, and absorption near the edge was often only half the measured."}, "notes": ["r²SCAN misplaces the f levels of La, so the transitions from or to them are unreliable.", "The onsets share the error of HSE06's gap. In our tests on 150 semiconductors to which it gave 1 to 4 eV, HSE06 missed the measured gap by 0.3 eV on average, and was up to about 1 eV too narrow in ionic ones.", "The remaining notes are on the crystal's structure and ground state.", "The gap in r²SCAN is typically 20 to 30% too narrow, by our tests."], "structure": {"cell": {"a": 7.274, "b": 7.638, "c": 11.142}, "sites": [["K", "4e", 0, 0.25, 0.2219], ["K", "8f", 0.2411, 0, 0], ["La", "4e", 0, 0.25, 0.7816], ["O", "4e", 0, 0.25, 0.9822], ["O", "8g", 0.25, 0.5421, 0.25]], "relaxed_in": "r²SCAN", "starting_structure": "a calculated one from the Alexandria database"}, "values": {"refractive_index_at_long_wavelengths": 1.74, "electronic_permittivity": 3.04, "refractive_index_at_589_nm": 1.8, "refractive_index_at_589_nm_by_polarisation": {"along a": 1.81, "along b": 1.75, "along c": 1.84}, "birefringence_at_long_wavelengths": 0.068, "birefringence_at_589_nm": 0.082, "abbe_number": null, "onset_of_direct_absorption_at_1_per_μm_eV": 3.08, "onset_above_band_gap_eV": 0.61, "onset_of_direct_absorption_at_10_per_μm_eV": 4.15, "direct_absorption_at_589_nm_per_μm": 0, "efficiency_of_an_ideal_solar_cell_0.5_μm_thick_by_direct_absorption_percent": 5.5}, "ground_state": {"method": "r²SCAN", "program": "dft", "energy_above_hull_meV_per_atom": 48, "magnetic_order": "none"}, "notes_on_the_results": {"notes": ["Every transition is moved up by 0.89 eV, which makes the least direct gap 2.48 eV, as in HSE06. That is also its band gap.", "The transition across r²SCAN's least direct gap, at Γ, is weak: its Kane energy 2|p|²/m is 0.06 eV, as a mean over polarisations (0.18 along a, 0.00 along b and 0.00 along c). That is summed over the 2 transitions within about 0.03 eV of the lowest. The first transition at that point whose mean Kane energy is 1 eV or more lies 1.28 eV higher.", "Direct absorption that is under 1 per μm, but can still matter in a thick piece, begins at the least direct gap of 2.48 eV.", "Some polarisation reaches 1 per μm at 2.82 eV, and at 3.51 eV all of them do, a spread of 0.69 eV. By axis, it is first reached at 3.23 eV along a, 2.82 eV along b and 3.51 eV along c.", "Up to 9 eV, the mean ε₂, smoothed by 0.1 eV, has peaks of 1.6 at 4.6 eV, 2.8 at 6.9 eV and 3.2 at 7.6 eV.", "The mean index rises by 0.0538 from 656 to 486 nm, for an Abbe number of 14.9, which doesn't count, since the crystal absorbs at or near those wavelengths.", "Sunlight (AM1.5G) offers 6.5 mA/cm² above the band gap of 2.48 eV, of which a film 500 nm thick on a mirror, with no reflection at its front, absorbs 2.8. With only the radiative loss of a perfect absorber with that gap, a film's efficiency would be 5.5%."]}, "run_times": {"this_property": ["HSE06 single point with band energies (14 atoms, 32 k-points, bands at 4 k-points): 21 s on 16 vCPUs (Intel Xeon).", "r²SCAN single point with independent-particle optics (14 atoms, 72 k-points, 36-point k-mesh for the optics, 139 bands, k·p interpolation between the k-points): 89 s on 4 vCPUs (Intel Xeon).", "r²SCAN single point with independent-particle optics (14 atoms, 72 k-points, 1 k-point for the optics, 48 empty bands): 25 s on 4 vCPUs (Intel Xeon).", "Together these used 13 vCPU-minutes."]}}